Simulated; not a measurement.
{"property": "binding of a point defect to a dislocation", "host": "GaP", "host_structure": "zinc-blende", "dislocation": "perfect 60° dislocation", "burgers_vector": "1/2⟨110⟩, 3.86 Å long", "line": "⟨110⟩", "glide_plane": "{111}", "core": "Ga core", "form": "glide set, with a 5/7 ring and a single period (rings as seen along the line)", "defect": "interstitial Be", "series": ["Interstitials at the perfect 60° dislocation (Ga core) in GaP, by defect", "Interstitial Be at the dislocations of GaP, by dislocation"], "definition": "The defect's energy in the perfect crystal less that at its best place found at the core, each over the same cell without it, so that a positive value means attraction. The defect is defined by the atoms added and removed, and may take any shape. The main value has the Fermi level at the middle of each method's own gap, and on each side the charge that HSE06 makes stable there, among those found. The cores' own bands keep their filling.", "cell": "A periodic cell of 576 atoms, 15.4 Å long along the line, has two straight dislocations of opposite sign. Each lies 19 Å from the nearest other, and the cell was strained to cancel its mean stress, except along the line. They were begun undissociated, and the cell is too small for widely split partials. The two cores are chemically unlike, and can carry opposite charges, which shifts each one's electrostatic potential. One dislocation takes the defect.", "method": "Plane-wave PAW DFT in our DFT code, at 0 K, with no vibrations or spin–orbit coupling. Every run has a cutoff of 330 eV (the middle of its fade, and below the program's default for many elements) and Gaussian smearing of 0.01 eV. r²SCAN relaxed the structures, at its own lattice. The values in HSE06 and a dielectric-dependent r²SCAN hybrid (10.7% exact exchange, which is 1/ε∞ in r²SCAN) are single points on those. Each supercell's energy follows our DFT code's search for lower electronic states, magnetic ones included. The reference is a perfect supercell of 576 atoms with the same length along the line. Forces are under 0.02 eV/Å, at the k-point (¼, ¼, ¼). Charged cells have Kumagai and Oba's correction, with r²SCAN's static permittivity (a mean of 11.4), and the two cells are aligned by the potential at the atoms farthest from the cores. A charge counts only where our own test finds its carriers bound to the defect, and not spread through the cell or along a core. A carrier that only a hybrid's own relaxation would trap is missed.", "search": "At the core the learned potential PET-MAD made 96 relaxations, from unlike hollows and other places and from random leaps. At each charge of the main search another learned potential relaxed 76 starts. In 184 more in all, the interstitial had changed places with a near atom. DFT relaxed 42 structures: the lowest of those, and at other charges its own lowest and some with a bond opened, and some for their likeness to the crystal's best. The perfect crystal was searched likewise, with 10 in DFT.", "known_errors": "This kind of calculation missed its small check against measurements. In Si, r²SCAN binds neutral O 44% and neutral B 90% more strongly than measured, and neutral Au 53% more weakly, though measurements average over sites. A weaker check of sites, mostly against images of nitride alloys, passed with 9 of 10: in eight cases in GaN, AlN and diamond (four from one experiment) r²SCAN puts the solute on the observed side of the core, as its size alone would, and in GaN it picks the dislocation that gathers more Al, but not the one that gathers more Mg. Binding energies in other hosts, and the charge levels, are unchecked. In 15 repeats, a cell with 1.8 times the atoms changed r²SCAN's binding by 0.025 eV (3%) on average, and by up to 0.08 eV (20%) for a charged dopant in GaAs. In 5, a longer line changed it by 0.016 eV (1%) on average. In 29 random cases, two searches from different seeds, one twice as wide and neither with exchanges of atoms, gave main values within 0.05 eV in 25. For a vacancy and an interstitial in SiC they differed by 0.6 and 0.7 eV (19 and 66%). In 6 cases the energy at some charge differed by over 0.1 eV, so the other charges and the levels are less sure. On 67 bindings in 14 semiconductors, r²SCAN in VASP differed by 0.024 eV (2%) on average, and at most by 0.18 eV (43%), for Cu in InP. That leaves out five in which VASP ended in another spin state, and those in which it gave no value. In 58 tests of r²SCAN, PBEsol and RPBE on small cells, these settings gave forces within 0.5% of those at 600 eV with the default cores.", "charge": {"at_the_core": 0, "in_the_perfect_crystal": 2}, "binding_energy_eV": {"r²SCAN": 1.8, "HSE06": 1.55, "dielectric-dependent r²SCAN hybrid": 1.71}, "by_charge": {"+2": {"r²SCAN at the core": "4 P + 2 Ga at 2.21–2.65 Å, 0.0 μB", "r²SCAN in the perfect crystal": "4 P + 6 Ga at 2.30–2.84 Å, 0.0 μB"}, "+1": {"r²SCAN at the core": "4 P + 3 Ga at 2.22–2.71 Å, 1.0 μB, and metastable, as freeing carriers to a band gains 0.35 eV", "r²SCAN in the perfect crystal": "4 P + 6 Ga at 2.30–2.83 Å, 1.0 μB"}, "0": {"r²SCAN at the core": "3 P at 2.11–2.16 Å, 0.0 μB", "r²SCAN in the perfect crystal": "4 P + 1 Ga at 2.11–2.37 Å, 0.0 μB", "binding_eV": {"r²SCAN": 2.03, "HSE06": 1.98}}, "−1": {"r²SCAN at the core": "4 P at 2.12–2.20 Å, 1.0 μB", "r²SCAN in the perfect crystal": "not calculated"}, "−2": {"r²SCAN at the core": "4 P at 2.12–2.18 Å, 0.0 μB", "r²SCAN in the perfect crystal": "leaves electrons in a band"}}, "charge_levels": {"about": "Transitions between the charges that count, in eV above the perfect crystal's valence edge, so with no shallow, hydrogen-like ones. HSE06 has only the charges that r²SCAN makes stable, or nearly so, in or near its gap, at the core or in the crystal. The core's are given only within the window in which the clean core stays neutral, as judged by the clean array's bands and by opening or forming a bond to trap two carriers, with like trials of one. Here it's narrowed by a deeper trap, which separate runs found by relaxing a guest's charged form without the guest.", "r²SCAN": {"crystal's_gap": 1.85, "in_the_perfect_crystal": {"+2/0": 1.04}, "window": [0.22, 1.11], "at_the_core": {"0/−2": 0.93}, "binding_eV_with_the_Fermi_level_at_the_window's_ends": [0.39, 2.39]}, "HSE06": {"crystal's_gap": 2.23, "in_the_perfect_crystal": {"+2/0": 1.33}, "window": [0.28, 1.47], "at_the_core": {"+2/0": 0.42, "0/−2": 1.2}, "binding_eV_with_the_Fermi_level_at_the_window's_ends": [2.52]}}, "by_place": {"about": "r²SCAN's binding at each unlike place that it relaxed, with the charge +2 there and in the perfect crystal. It leaves out 1 where the defect didn't hold that charge or the other dislocation changed, which may be lower.", "columns": ["x from the core's middle (Å)", "y", "the clean site's volume (% over the crystal's)", "nearest atoms", "binding (eV)"], "rows": [[3.5, 2.3, -3.0, "4 P + 2 Ga at 2.21–2.65 Å"], [3.6, 2.7, -4.8, "3 P + 2 Ga at 2.15–2.61 Å"], [2.7, 5.4, -5.1, "4 P + 5 Ga at 2.24–2.80 Å"], [4.1, -0.5, 0.2, "3 P + 3 Ga at 2.14–2.66 Å"], [-2.3, -4.3, 7.4, "3 P + 3 Ga at 2.15–2.66 Å"], [2.1, -7.3, 4.6, "4 P + 3 Ga at 2.28–2.84 Å"], [0.5, -4.2, 10.0, "3 P + 3 Ga at 2.17–2.69 Å"]]}, "structures_in_r²SCAN": {"about": "Of the main states. Atoms are given in Å from the guest, with z along the line, and at the core y normal to {111}. The crystal's nearest neighbours are 2.36 Å apart. An interstitial's clean site is the six nearest atoms of the clean cell. A Löwdin charge depends on its basis, and suits only a comparison of the two places.", "clean_core": {"period_ang": 3.86, "in_7.71_ang_of_line": {"rings_of_3_4_5_or_7_atoms": {"5": 2, "7": 6}, "atoms_without_their_four_usual_neighbours": {"Ga bonded to 1 Ga and 2 P": 2, "Ga bonded to 1 Ga and 3 P": 2}}, "shortest_and_longest_bonds_ang": {"Ga–P": [2.28, 2.56], "Ga–Ga": [2.41, 2.41]}, "least_and_greatest_bond_angle_deg": [93, 143]}, "at_the_core": {"ang_from_the_core's_middle": 3.9, "side": "away from the extra half-plane (stretched)", "clean_site's_Voronoi_volume_percent_over_the_crystal's": 6.4, "electron's_potential_energy_at_the_clean_site_over_the_far_atoms'_eV": -0.25, "nearest_atoms": "3 P at 2.11–2.16 Å", "host_atoms_that_moved_over_0.3_bonds": 1, "Lowdin_charge_e": 1.37, "moment_added_to_the_cell_muB": 0.0, "atoms": ["Be 0.00 0.00 0.00", "P 0.43 -0.93 1.84", "P 0.38 -0.93 -1.89", "P 0.00 2.15 0.15", "Ga -2.50 1.56 -0.32", "Ga 2.73 -0.24 -1.93", "Ga 2.76 -0.24 1.97", "P -3.43 -0.71 -0.42", "Ga -0.79 3.19 -1.84", "Ga 0.22 -3.31 1.81", "Ga 2.33 2.99 0.12", "Ga -0.71 -0.10 3.75", "Ga 0.21 -3.31 -2.00", "Ga -0.70 -0.12 -3.86", "P 3.81 -1.04 0.01", "Ga -0.99 3.19 2.13"]}, "in_the_perfect_crystal": {"nearest_atoms": "4 P + 6 Ga at 2.30–2.84 Å", "host_atoms_that_moved_over_0.3_bonds": 0, "Lowdin_charge_e": 1.51, "moment_added_to_the_cell_muB": 0.0, "charge_correction_eV": 0.27, "atoms": ["Be 0.00 0.00 0.00", "P 2.17 0.77 0.00", "P -0.01 -2.30 0.00", "P -1.09 0.77 -1.88", "P -1.09 0.77 1.88", "Ga 2.30 -1.63 0.00", "Ga 1.15 1.64 2.00", "Ga 1.15 1.64 -2.00", "Ga -1.16 -1.63 2.00", "Ga -1.16 -1.63 -2.00", "Ga -2.32 1.64 0.00"]}}, "run_times": ["r²SCAN relaxation of the host alone in the dipole's cell, with a search for lower electronic states, in our DFT code (576 atoms): 45 s on one H100.", "a search of a defect's sites and shapes, with the learned potential PET-MAD, 2 runs (576 atoms): 325 to 785 s each on 16 vCPUs (AMD EPYC, AMD EPYC 9755).", "r²SCAN relaxation of the defect in the dipole's cell, with a search for lower electronic states, in our DFT code, 42 runs (577 atoms): 44 to 187 s each on one H100.", "relaxations with a learned potential, and not DFT, 14 runs (577 atoms): 6 to 26 s each on one shared H100.", "r²SCAN relaxation of the host after the guest has left, in the dipole's cell, with a search for lower electronic states, in our DFT code, 8 runs (576 atoms): 45 to 75 s each on one H100.", "HSE06 single point of the defect in the dipole's cell, with a search for lower electronic states, in our DFT code, 5 runs (577 atoms): 88 to 101 s each on one H100.", "HSE06 single point of the host alone in the dipole's cell, with a search for lower electronic states, in our DFT code (576 atoms): 85 s on one H100.", "r²SCAN relaxation of carriers that the clean core traps, in the dipole's cell, with a search for lower electronic states, in our DFT code, 6 runs (576 atoms): 64 to 160 s each on one H100.", "HSE06 single point of carriers that the clean core traps, in the dipole's cell, with a search for lower electronic states, in our DFT code, 2 runs (576 atoms): 90 to 91 s each on one H100.", "dielectric-dependent r²SCAN hybrid single point of the defect in the dipole's cell, with a search for lower electronic states, in our DFT code (577 atoms): 121 s on one H100.", "dielectric-dependent r²SCAN hybrid single point of the host alone in the dipole's cell, with a search for lower electronic states, in our DFT code (576 atoms): 116 s on one H100.", "r²SCAN relaxation of the host alone in the perfect supercell, with a search for lower electronic states, in our DFT code (576 atoms): 35 s on one H200.", "r²SCAN relaxation of the defect in the perfect supercell, with a search for lower electronic states, in our DFT code, 10 runs (577 atoms): 41 to 105 s each on one H100.", "HSE06 single point of the defect in the perfect supercell, with a search for lower electronic states, in our DFT code, 3 runs (577 atoms): 87 to 101 s each on one H100.", "HSE06 single point of the host alone in the perfect supercell, with a search for lower electronic states, in our DFT code (576 atoms): 79 s on one H200.", "dielectric-dependent r²SCAN hybrid single point of the defect in the perfect supercell, with a search for lower electronic states, in our DFT code (577 atoms): 122 s on one H100.", "dielectric-dependent r²SCAN hybrid single point of the host alone in the perfect supercell, with a search for lower electronic states, in our DFT code (576 atoms): 112 s on one H200."]}